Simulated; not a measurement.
{"formula": "Rh2InGa2", "space_group": "P4/mbm", "property": "relaxed structure and formation energy", "method": {"name": "r²SCAN", "program": "dft", "known_error": "On alloys and other crystals with few anions or none in our tests, it missed measured formation enthalpies by 0.05 eV per atom and volumes by 1.5% on average. Its competing phases and elements may have used any of our builds. Put on one zero, their energies agreed within 0.13 meV per atom in nine of ten, but about one magnetic run in fifty ended in another state."}, "notes": ["A learned potential took the relaxation's first steps, and DFT finished it. No distortion of lower symmetry was looked for, except any that an order of spins or orbitals brings, so the crystal may be unstable against one.", "The hull is built from a list of measured and predicted phases of these elements, in the same method. Most of those were relaxed by a learned potential and then loosely by DFT, which in a few left the potential's cell as it was.", "In our tests the cohesive energies of 22 transition metals missed by 0.4 eV per atom on average, and a compound carries its elements' errors in proportion.", "The states at the Fermi level are averaged over about 0.1 eV.", "The formation energy is relative to fcc Rh, tetragonal In and α-Ga.", "Our list of phases has no other structure of this formula, so none was compared."], "structure": {"cell": {"a": 7.219, "c": 3.005}, "sites": [["Rh", "4g", 0.1523, 0.6523, 0], ["In", "2a", 0, 0, 0], ["Ga", "4h", 0.3574, 0.8574, 0.5]], "relaxed_in": "r²SCAN", "before_relaxation": {"source": "a calculated one from the Alexandria database", "space_group": "P4/mbm", "cell": {"a": 7.309, "c": 3.023}, "sites": [["Rh", "4g", 0.1505, 0.6505, 0], ["In", "2a", 0, 0, 0], ["Ga", "4h", 0.3554, 0.8554, 0.5]]}}, "values": {"formation_energy_eV_per_atom": -0.524, "energy_above_hull_meV_per_atom": 89, "cohesive_energy_eV_per_atom": 4.32, "band_gap_eV": 0.0, "states_at_fermi_level_per_eV_per_atom": 0.26, "unenhanced_sommerfeld_coefficient_mJ_per_K2_per_mol_of_atoms": 0.6, "density_g_per_cm3": 9.76, "volume_Å3_per_atom": 15.66, "magnetic_order": "none", "dimensions_of_bonding": 3, "is_polar": false, "nearest_neighbours_Å": {"Rh–Ga": 2.58, "Rh–In": 2.74}, "neighbours": {"Rh": "6 Ga (2 at 2.58 and 4 at 2.61 Å), 2 In at 2.74 Å and 3 Rh (2 at 3.00 and 1 at 3.11 Å)", "In": "4 Rh at 2.74 Å, 2 In at 3.00 Å and 8 Ga at 3.16 Å", "Ga": "6 Rh (2 at 2.58 and 4 at 2.61 Å), 3 Ga (1 at 2.91 and 2 at 3.00 Å) and 4 In at 3.16 Å"}, "lowest_mixture_of_other_formulas": [{"formula": "RhGa", "space_group": "Pm-3m", "share_of_atoms": 0.467, "formation_energy_eV_per_atom": -0.727, "structure_is_from": "the Materials Project"}, {"formula": "Rh3Ga5", "space_group": "P-1", "share_of_atoms": 0.267, "formation_energy_eV_per_atom": -0.633, "structure_is_from": "the Materials Project"}, {"formula": "RhIn3", "space_group": "P4_2/mnm", "share_of_atoms": 0.267, "formation_energy_eV_per_atom": -0.392, "structure_is_from": "the Materials Project"}], "energy_above_that_mixture_meV_per_atom": 89}, "notes_on_the_results": {"notes": ["No lower state came from starting with parallel spins."]}, "run_times": {"relaxation_and_ground_state": ["The learned potential PET-MAD, first guess at the structure, which DFT may not use (10 atoms): 12 s on 4 vCPUs (AMD EPYC).", "r²SCAN single point, 5 runs (10 atoms): from 6 s (192 k-points, light settings) to 13 s (550 k-points) on 4 vCPUs (AMD EPYC), summing to 46 s.", "r²SCAN relaxation (10 atoms, 252 k-points, 5 steps): 15 s on 4 vCPUs (AMD EPYC).", "r²SCAN single point with band energies (10 atoms, 288 k-points, bands at 160 k-points): 11 s on 16 vCPUs (AMD EPYC).", "Together these used 7.8 vCPU-minutes."]}}